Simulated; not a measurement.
{"formula": "SrCaCdF6", "space_group": "P-31c", "property": "spin–orbit splittings at the band edges", "method": {"name": "r²SCAN with spin–orbit coupling", "program": "dft", "known_error": "In our tests on 11 semiconductors with no atom heavier than tellurium, r²SCAN's split-off energies were typically 5% under the measured ones (in Carrier and Wei, arXiv:cond-mat/0403409), while its gaps are usually too narrow, and its spin splittings have had only one test against measurement (Sakano et al., arXiv:1205.3005)."}, "notes": ["The bands, and so the gap, were made self-consistent with spin–orbit coupling, with no atom moved.", "The crystal has an inversion, which with time reversal keeps every level twofold, so no band's spins are split.", "The remaining notes are on the crystal's structure and ground state.", "The gap of a halide in r²SCAN is typically 25 to 35% too narrow, by our tests."], "structure": {"cell": {"a": 5.878, "c": 10.068}, "sites": [["Sr", "2b", 0, 0, 0], ["Ca", "2c", "1/3", "2/3", 0.25], ["Cd", "2d", "2/3", "1/3", 0.25], ["F", "12i", 0.0023, 0.3451, 0.6359]], "relaxed_in": "r²SCAN", "starting_structure": "a calculated one from the Alexandria database"}, "values": {"r²SCAN_gap_without_the_coupling_eV": 5.78, "r²SCAN_gap_with_the_coupling_eV": 5.77, "valence_top_at": "Γ", "conduction_bottom_at": "Γ", "valence_spin_splitting_meV": 0, "valence_spin_splitting_coefficient_α_eV_Å": 0, "conduction_spin_splitting_meV": 0, "conduction_spin_splitting_coefficient_α_eV_Å": 0}, "ground_state": {"method": "r²SCAN", "program": "dft", "energy_above_hull_meV_per_atom": 99, "magnetic_order": "none"}, "notes_on_the_results": {"notes": ["Without the coupling, neither edge is a threefold level that lies clear of the other bands, so no split-off energy is given."]}, "run_times": {"this_property": ["r²SCAN+SOC single point with band energies (18 atoms, 48 k-points, with a search for the band edges over many further k-points): 20 s on 16 vCPUs (Intel Xeon)."]}}